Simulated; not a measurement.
{"formula": "Cd4OS3", "space_group": "Pmn2_1", "property": "spontaneous polarisation and its reversal", "method": {"name": "r²SCAN, by the Berry phase along a path from a relaxed non-polar structure, at 0 K", "program": "The DFT code, with our own scripts for that structure, the path, the branch and the barrier", "known_error": "In our tests on 22 ferroelectric phases, the polarisation at 0 K was typically 28% from the one measured at finite temperature and usually too high, by half or more in all five with barriers under 5 meV per atom. At worst it was 6.6 times the measured one in SrBi₂Ta₂O₉ and 3.5 times in Sn₂P₂S₆, or 1.9 and 2.3 times other published values, which we took up only after seeing those misses. No measurement tests the barrier or the field."}, "notes": ["The polarisation is the change from the reference, a non-polar structure halfway to the reversed crystal, on the one branch that the Berry phase follows over 7 points of a path from there to the crystal, which are interpolated and not relaxed. It is the charge that this route carries, and one that moves other atoms, or turns whole molecules, can give another size or the opposite sign.", "The reference was relaxed with its symmetry held, and is given with its own axes, origin and order of sites.", "The shifts of the crystal's sites run from the reference to the crystal, and are measured from the mean of the O atoms.", "The reference is the top of the path. Another route could be easier.", "The ideal field comes from the path's steepest slope of the energy against the polarisation, with the whole crystal turning over at once. Real crystals switch at far lower fields, by moving the walls between domains, if they don't break down first.", "Of six far references that were found, DFT was given only the two that a learned potential, PET-OMat, chose after relaxing each itself. No value here is the potential's.", "The remaining notes are on the crystal's structure and ground state.", "The gap of an oxide of Zn, Cd, In or tetravalent Sn in r²SCAN is often half the real one."], "caution": "Some of these results are doubtful; see the notes after them.", "values": {"spontaneous_polarisation_μC_per_cm2": 55.7, "switching_barrier_upper_bound_meV_per_atom": 65.0, "polar_well_depth_upper_bound_meV_per_atom": 65.0, "ideal_switching_field_upper_bound_MV_per_cm": 17.8, "its_components_along_the_axes_μC_per_cm2": {"c": -55.7}, "quanta_between_branches_μC_per_cm2": {"c": 28.7}, "shifts_along_the_polarisation_Å": {"Cd1": 0.71, "Cd2": 1.05, "Cd3": 0.7, "O": 0.0, "S1": 0.0, "S2": -0.01}, "reference_band_gap_eV": 1.08, "reference_energy_above_the_crystal_meV_per_atom": 65.0, "reference_structure": {"space_group": "Pmmn", "origin_choice": 2, "cell": {"a": 5.538, "b": 8.487, "c": 7.402}, "sites": [["Cd", "2a", 0.25, 0.25, 0.1195], ["Cd", "2b", 0.25, 0.75, 0.1811], ["Cd", "4e", 0.25, 0.0227, 0.6833], ["O", "2a", 0.25, 0.25, 0.8246], ["S", "2b", 0.25, 0.75, 0.8457], ["S", "4e", 0.25, 0.0086, 0.333]]}}, "structure": {"cell": {"a": 8.03, "b": 6.96, "c": 6.507}, "sites": [["Cd", "2a", 0, 0.1262, 0], ["Cd", "2a", 0, 0.8214, 0.4485], ["Cd", "4b", 0.2285, 0.6793, 0.0023], ["O", "2a", 0, 0.8263, 0.1096], ["S", "2a", 0, 0.1543, 0.6091], ["S", "4b", 0.2465, 0.3294, 0.1117]], "relaxed_in": "r²SCAN", "starting_structure": "a calculated one from the Alexandria database"}, "ground_state": {"method": "r²SCAN", "program": "dft", "energy_above_hull_meV_per_atom": 37, "magnetic_order": "none"}, "notes_on_the_results": {"notes": ["The path has a gap at every point that was calculated.", "The search went on to far references, which take a large shear, or a shift of over 1.2 Å for some atom or 0.56 Å as a root mean square. Their paths' values are printed only for comparison, since a real crystal may well not switch by so long a route.", "A far one, in space group I4/mmm, lies 98.6 meV per atom above the crystal. Its unrelaxed path's barrier is 160 meV per atom, and it carries 55.7 μC/cm².", "A far one, in space group Pmna, lies 326 meV per atom above the crystal. It gives no polarisation, since it has no gap, or one under 0.15 eV, in r²SCAN (whose gaps are usually too narrow)."]}, "run_times": {"this_property": ["r²SCAN relaxation, 5 runs (16 atoms): from 11 s (64 k-points, 5 steps) to 21 s (120 k-points, 6 steps) on 16 vCPUs (AMD EPYC), summing to 78 s.", "r²SCAN relaxation (16 atoms, 24 k-points, 4 steps): 17 s on 4 vCPUs (AMD EPYC).", "r²SCAN single point, 3 runs: from 10 s (8 atoms, 245 k-points) to 24 s (16 atoms, 120 k-points) on 4 vCPUs (AMD EPYC), summing to 47 s.", "r²SCAN single point (16 atoms, 256 k-points): 13 s on 16 vCPUs (AMD EPYC).", "r²SCAN single point with band energies (16 atoms, 24 k-points, bands at 56 k-points): 14 s on 16 vCPUs (AMD EPYC).", "r²SCAN single point with band energies, 4 runs: from 7 s (8 atoms, 147 k-points, bands at 16 k-points) to 17 s (16 atoms, 24 k-points, bands at 25 k-points) on 4 vCPUs (AMD EPYC), summing to 51 s.", "r²SCAN single point with Berry-phase polarisation, 18 runs (16 atoms): from 40 s (100 k-points) to 2.2 min (120 k-points) on 4 vCPUs (AMD EPYC), summing to 28 min.", "The learned potential PET-OMat, screening of polarisation-switching paths (16 atoms, 6 paths): 27 s on 4 vCPUs (AMD EPYC).", "Together these used 2.5 vCPU-hours."]}}